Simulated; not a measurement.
{"formula": "Ti3Ta2Nb7", "space_group": "Immm", "property": "Bader charges", "method": {"name": "r²SCAN, with Bader's analysis of the density", "program": "our DFT code", "known_error": "In our tests on over 100 crystals, our DFT code's and VASP's mean charges of an element differed by 0.01 e in the median, and by about 0.3 e at most, in perchlorates, where our DFT code's match a calculation with all the electrons."}, "notes": ["Sites are numbered by element in the order of the structure's list, and are given only where an element's atoms differ by 0.05 e or more.", "A Bader charge is not an oxidation state: in a salt it's usually smaller, and in an alloy it also counts how the atoms share the space.", "Our own script averages the atoms' charges, and gives any maximum of the density on a bond between two like atoms of a non-metal or metalloid to those atoms.", "Electrons between the atoms, as in an electride, count as an atom's unless the density has a maximum there.", "The values leave out spin–orbit coupling."], "values": {"mean_charges_e": {"Ti": 0.91, "Ta": -0.58, "Nb": -0.22}, "charges_of_unlike_sites_e": {"Ti1": 0.86, "Ti2": 0.93, "Nb1": -0.38, "Nb2": -0.22, "Nb3": -0.16, "Nb4": -0.21}, "mean_basin_volumes_Å3": {"Ti": 12.1, "Ta": 21.4, "Nb": 19.2}}, "structure": {"cell": {"a": 3.291, "b": 4.698, "c": 27.587}, "sites": [["Ti", "2a", 0, 0, 0], ["Ti", "4i", 0, 0, 0.3338], ["Ta", "4i", 0, 0, 0.167], ["Nb", "2c", 0.5, 0.5, 0], ["Nb", "4j", 0.5, 0, 0.0851], ["Nb", "4j", 0.5, 0, 0.2488], ["Nb", "4j", 0.5, 0, 0.4186]], "relaxed_in": "r²SCAN", "starting_structure": "a calculated one from the Alexandria database"}, "ground_state": {"method": "r²SCAN", "program": "our DFT code", "energy_above_hull_meV_per_atom": 43, "magnetic_order": "none"}, "run_times": {"this_property": ["Our DFT code, r²SCAN single point with Bader charges (12 atoms, 480 k-points): 32 s on 16 vCPUs (AMD EPYC)."]}}